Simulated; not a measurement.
{"formula": "BaTe3", "space_group": "P-42_1m", "property": "point defect", "of": {"defect": "interstitial H"}, "method": {"name": "r²SCAN+rVV10 supercell at one k-point, searched from several starting structures in PBEsol, corrected for its size, and set against HSE06's band edges", "program": "VASP 6.6.1, with our DFT code for the band edges and the permittivity, and pydefect 0.10.1 for the correction", "known_error": "This sort of defect wasn't checked systematically, but donors' levels deeper than 0.1 eV were 0.4 eV from measured ones on average, and anion vacancies' 0.6 eV; formation energies were 0.5 eV off for Schottky and Frenkel pairs, nearly all in halides, and a like calculation of neutral oxygen vacancies was 0.8 eV off."}, "notes": ["Charges from +1 to −1 were calculated, in a supercell of 48 atoms whose images lie 11.3 Å apart. There, at one mean-value k-point, away from Γ, VASP relaxed 13 defect structures with PBEsol, and then, with r²SCAN+rVV10, the best at each charge that the defect held. A relaxation stops, often at its first step in the second functional, once it is predicted to gain under 4 meV more in the first or 8 meV in the second, and that gain is counted. One that runs out of steps may have up to 50 meV left. The size correction (after Kumagai and Oba) uses a static permittivity of 20 to 25 by axis.", "H₂ is taken as no richer than at 1000 K and 1 bar, and all else is at 0 K.", "Only its likeliest places were calculated, so a lower one may have been missed. Only the nearest neighbours are listed, so longer bonds may be left out.", "The remaining notes are on the crystal's structure and ground state.", "Without spin–orbit coupling, a narrow gap in r²SCAN+rVV10 of a compound of Sb, Te, Hg or Tl can be too wide as well as too narrow."], "values": {"host_band_gap_eV": 1.5, "stable_charges": [1, -1], "further_charges_may_be_stable": true, "transition_levels": [{"charges": "+1/-1", "above_valence_band_eV": 0.91, "below_conduction_band_eV": 0.58}], "formation_energy_with_fermi_level_at_valence_band_top_eV": {"+1": 0.9, "0": 1.86, "-1": 2.73}, "formation_energy_with_fermi_level_in_mid_gap_eV": 1.65, "growth_for_these_energies": {"favours_the_defect": "most", "chemical_potentials_from_elements_at_0_K_eV": {"H": -0.71}, "in_equilibrium_with": ["H₂ gas at 1000 K and 1 bar"]}, "capture_of_a_carrier": {"charge_before": -1, "captures": "hole", "zero_phonon_line_eV": 0.87, "relaxation_energy_eV": 0.25, "mean_phonon_energy_meV": 33, "huang_rhys_factor": null, "classical_barrier_to_nonradiative_capture_eV": 0.39, "emission_peak_if_radiative_eV": 0.62, "emission_width_at_300_K_eV": 0.28}}, "structure": {"cell": {"a": 7.967, "c": 4.415}, "sites": [["Ba", "2a", 0, 0, 0], ["Te", "2c", 0, 0.5, 0.1175], ["Te", "4e", 0.2001, 0.7001, 0.4961]], "relaxed_in": "r²SCAN+rVV10", "starting_structure": "a calculated one from the Materials Project"}, "ground_state": {"method": "r²SCAN+rVV10", "program": "our DFT code", "energy_above_hull_meV_per_atom": 0, "magnetic_order": "none"}, "notes_on_the_results": {"notes": ["Aligned by the mean electrostatic potential, HSE06's valence-band top lies 0.26 eV below r²SCAN+rVV10's, and its conduction-band bottom 0.19 eV above r²SCAN+rVV10's, whose gap is 1.05 eV with the supercell's settings. These values leave out spin–orbit coupling, which narrows the ground state's gap by 0.10 eV. Unless it is said below, a deep level stays put while those edges move, so its depth changes by that edge's shift.", "The level (+1/−1) takes more than one electron at once, but there the charge 0 lies 0.04 eV higher, so near that a negative U isn't shown.", "At a charge of +1, it has 1 Te at 1.69 Å. At a charge of −1, it has 1 Te at 1.73 Å.", "At a charge of −1 the defect can capture a hole from the valence-band top, which frees 0.87 eV. The atoms then move, by 4.6 amu^½ Å in mass-weighted distance, and give 0.25 eV to phonons, so the emission peaks at 0.62 eV. Of that relaxation, 0.06 eV is the correction for the cell's size, mostly for the ions' polarisation beyond it. The motion and its forces are only those within the cell. By the forces that set off that motion, the phonons' mean energy is 33 meV, and so the Huang–Rhys factor is 7.6. That makes the band 0.21 eV wide at half its height in the cold, and 0.28 eV at 300 K. The two states' parabolas cross 0.39 eV up, which is the classical barrier to capture without light. Any error in HSE06's gap passes into these energies. This capture is at the level (0/−1), 0.87 eV above the valence-band top and 0.62 eV below the conduction-band bottom. That isn't among the levels above, since the state at a charge of 0 misses being stable by 0.04 eV where it comes nearest. In that state, with one unpaired electron and 66% of the atoms' spin on two Te, it has 1 Te at 1.75 Å. Stiff modes rule the phonons' mean energy, and far softer ones the atoms' motion, so that Huang–Rhys factor can't be trusted. In our tests in GaN, this method's emission peaks were 0.15 to 0.9 eV too low.", "H is bonded at −1 as it is at +1, so it isn't a hydride there, and the two electrons are on the host."]}, "run_times": {"this_property": ["Our DFT code, r²SCAN single point, 2 runs (8 atoms): 7 s (45 k-points) and 15 s (160 k-points) on 4 vCPUs (AMD EPYC).", "Our DFT code, r²SCAN single point with band energies, 5 runs (8 atoms): from 9 s (45 k-points, bands at 13 k-points) to 17 s (45 k-points, bands at 41 k-points) on 4 vCPUs, summing to 69 s.", "Our DFT code, HSE06 single point with band energies (8 atoms, 54 k-points, bands at 6 k-points): 2.2 min on 16 vCPUs (AMD EPYC).", "Our DFT code, r²SCAN DFPT Γ-point phonons, permittivity and Born charges with their ground state (8 atoms, 80 k-points, further k-points of its own for the field's response): 3.0 min on 4 vCPUs (Intel Xeon 6975P-C).", "pydefect, finite-size charge corrections, 24 runs: 2 to 4 s each on 4 vCPUs (AMD EPYC), summing to 66 s.", "Its runs, timed or not, include those on the perfect crystal, and any on an element, but not those behind its hull of competing phases."]}}